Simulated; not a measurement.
{"formula": "Ba2CuTeO6", "space_group": "P-1", "property": "the electronic and static permittivities, Born charges and optical vibrations at Γ", "method": {"name": "the dielectric response, starting from the crystal as relaxed in PBEsol", "program": "our DFT code", "run_in": "PBEsol", "as_run": ["Our DFT code calculated the response to a field and the vibrations at Γ by perturbation theory in PBEsol, for the relaxed crystal, in its magnetic order."], "by_quantity": ["birefringence: PBEsol, of the electrons alone, at long wavelengths; in size", "refractive index: PBEsol, of the electrons alone, at long wavelengths"], "in_general": "Perturbation theory gives the electronic permittivity and, except in most magnets, the Born charges. Where it can't take the ground state's functional, another stands in. Harmonic vibrations give the ions' part. Against measurements, r²SCAN's electronic permittivity was typically 5% off (HSE06's 2%), at worst 31% high or 66% low, and the top frequency 3%. Across 120 crystals, r²SCAN's static permittivity was typically 4% off below 20, and 21% above. Our DFT code gives the electrons' response and force constants. A repeat uses VASP. Our own scripts take slopes where runs give only forces or Berry phases, impose symmetry and sum rules, find the modes, and apply Gonze and Lee's formulas.", "caveats": ["In our tests r²SCAN's ε∞ was 7% above measurement in GaAs, but 29% in Cu₂O, whose band edge has d states."]}, "notes": ["Our DFT code calculated the response to a field and the vibrations at Γ by perturbation theory in PBEsol, for the relaxed crystal, in its magnetic order."], "caution": "Some of these results are doubtful; see the notes after them.", "values": {"electronic_permittivity": 6.69, "static_permittivity": 19.2, "refractive_index": 2.587, "birefringence": 0.376, "lowest_optical_vibration_at_Γ_in_cm⁻¹": 55, "highest_vibration_at_Γ_without_the_longitudinal_shift_in_cm⁻¹": 654, "highest_vibration_at_Γ_with_the_longitudinal_shift_in_cm⁻¹": 656}, "structure": {"cell": {"a": 5.688, "b": 5.843, "c": 10.11, "alpha": 74.22, "beta": 88.13, "gamma": 61.09}, "sites": [["Ba", "2i", 0.1285, 0.7372, 0.3771], ["Ba", "2i", 0.2961, 0.4351, 0.8508], ["Cu", "2i", 0.3919, 0.1856, 0.2147], ["Te", "1a", 0, 0, 0], ["Te", "1f", 0.5, 0, 0.5], ["O", "2i", 0.1435, 0.6389, 0.1288], ["O", "2i", 0.1544, 0.0972, 0.1317], ["O", "2i", 0.1632, 0.1983, 0.3774], ["O", "2i", 0.3438, 0.8673, 0.9176], ["O", "2i", 0.3698, 0.2819, 0.5921], ["O", "2i", 0.3791, 0.7961, 0.6457]], "relaxed_in": "PBEsol", "starting_structure": "a calculated one from the Open Quantum Materials Database"}, "notes_on_the_results": {"notes": ["Electronic permittivity ε∞, with the ions held: principal values of 5.51, 7.13 and 7.42, with a mean of 6.69. Well below the gap and above the vibrations, the mean gives a refractive index of 2.587, and the birefringence is 0.376. In PBEsol, whose gaps are usually too narrow, the least direct gap is only 0.62 eV, so the index and the figures that follow from it may be too large. In our tests r²SCAN's ε∞ was 7% above measurement in GaAs, but 29% in Cu₂O, whose band edge has d states.", "Born charges in e, as means over directions, with their range over an element's sites: Ba +2.84 to +2.95, Cu +1.75, Te +4.41 to +5.58, O −2.24 to −1.91.", "Static permittivity, with the ions free and the cell held: principal values of 17.0, 19.4 and 21.1, with a mean of 19.2. Of the 12.5 that the ions add to the mean, 1.71 comes from the vibration at 101 cm⁻¹ (kinetic energy 42% Ba, 26% O, 21% Te and 11% Cu), 1.45 from that at 106 cm⁻¹ (52% Ba, 23% O and 18% Te) and 1.07 from that at 126 cm⁻¹ (48% Ba, 29% Cu, 11% Te and 11% O). The lowest vibration that adds 0.1 or more is at 55 cm⁻¹ (56% Ba, 24% Te and 18% O), and adds 0.14. The polar vibrations' mean frequency, weighted by what each adds and taken over inverse squares, is 130 cm⁻¹.", "Optical vibrations at Γ, without the longitudinal shift, run from 55 to 654 cm⁻¹, and number 57. The lowest one's kinetic energy is 56% Ba, 24% Te and 18% O, and the highest one's 87% O and 12% Te. With the field that a long polar wave brings, the highest frequency in any direction is 656 cm⁻¹."], "on_the_method": {"caveats": ["In PBEsol, whose gaps are usually too narrow, the least direct gap is only 0.62 eV, so the index and the figures that follow from it may be too large."]}}, "run_times": {"this_calculation": ["Our DFT code, PBEsol DFPT Γ-point phonons, permittivity and Born charges with their ground state (40 atoms, 72 k-points, 192-point k-mesh for the field's response in a reduced basis, spin-polarised): 3.0 h on 32 vCPUs (AMD EPYC)."]}}